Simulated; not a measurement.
{"series": "Ions by the loss of H from MH2(NH2)2, in the gas", "what_changes": "the central atom, M", "about": "These values are gathered from the members' own records, and the series may have further members that aren't given here. A pair of members is compared in the methods that have both. The methods disagree on it if two put it in opposite orders, each by more than any stated margin, and it's otherwise too close to tell if one is within that margin. Signs are counted likewise. A percentage is null where the mean size is within the margin. Agreement between methods doesn't show that they're right.", "quantities": [{"quantity": "the threshold at 0 K of dissociative attachment, with the electron on what is lost, in eV", "methods_and_checks": ["A threshold is the least energy that an electron has to bring for the parts at rest, with no barrier or resonance calculated, and a negative one means that the step gives out energy. Single points in PySCF, in a triple-zeta basis with diffuse functions (quadruple zeta for CCSD(T)), on ωB97X-D3(BJ) structures, with a shared spin–orbit shift and, unless the value is vertical, zero-point energy. A member may never have been made. Each ion has the lowest form that any start reached. Other isomers weren't searched for, and may lie lower. Thresholds of attachment aren't checked against measurements."], "members": [{"member": "e⁻ + SiH2(NH2)2 → SiH(NH2)2 + H⁻", "ωB97M-V": 3.23, "PBE0-D3(BJ)": 3.16, "r²SCAN-D4": 3.07, "B2GP-PLYP-D3(BJ)": 3.37, "CCSD(T)": 3.26}, {"member": "e⁻ + GeH2(NH2)2 → GeH(NH2)2 + H⁻", "ωB97M-V": 2.65, "PBE0-D3(BJ)": 2.7, "r²SCAN-D4": 2.58, "B2GP-PLYP-D3(BJ)": 2.88, "CCSD(T)": 2.78}, {"member": "e⁻ + SnH2(NH2)2 → SnH(NH2)2 + H⁻", "ωB97M-V": 2.28, "PBE0-D3(BJ)": 2.31, "r²SCAN-D4": 2.16, "B2GP-PLYP-D3(BJ)": 2.45, "CCSD(T)": 2.36}], "agreement": {"margin": 0.05, "all methods": {"on_each_member's_sign": {"agree": 3, "disagree": 0}, "on_each_pair's_order": {"agree": 3, "disagree": 0}}, "PBE0-D3(BJ) against ωB97M-V": {"on_each_member's_sign": {"agree": 3, "disagree": 0}, "on_each_pair's_order": {"agree": 3, "disagree": 0}, "mean_difference": 0.00333, "mean_absolute_difference_as_percent_of_the_mean_size": 1.8, "mean_absolute_difference_in_changes_between_members_as_percent_of_their_mean_size": 12.6}, "r²SCAN-D4 against ωB97M-V": {"on_each_member's_sign": {"agree": 3, "disagree": 0}, "on_each_pair's_order": {"agree": 3, "disagree": 0}, "mean_difference": -0.117, "mean_absolute_difference_as_percent_of_the_mean_size": 4.3, "mean_absolute_difference_in_changes_between_members_as_percent_of_their_mean_size": 9.5}, "B2GP-PLYP-D3(BJ) against ωB97M-V": {"on_each_member's_sign": {"agree": 3, "disagree": 0}, "on_each_pair's_order": {"agree": 3, "disagree": 0}, "mean_difference": 0.18, "mean_absolute_difference_as_percent_of_the_mean_size": 6.6, "mean_absolute_difference_in_changes_between_members_as_percent_of_their_mean_size": 9.5}, "CCSD(T) against ωB97M-V": {"on_each_member's_sign": {"agree": 3, "disagree": 0}, "on_each_pair's_order": {"agree": 3, "disagree": 0}, "mean_difference": 0.08, "mean_absolute_difference_as_percent_of_the_mean_size": 2.9, "mean_absolute_difference_in_changes_between_members_as_percent_of_their_mean_size": 10.5}}}, {"quantity": "the threshold at 0 K of dissociative ionisation, in eV", "methods_and_checks": ["A threshold is the least energy that an electron has to bring for the parts at rest, with no barrier or resonance calculated, and a negative one means that the step gives out energy. Single points in PySCF, in a triple-zeta basis with diffuse functions (quadruple zeta for CCSD(T)), on ωB97X-D3(BJ) structures, with a shared spin–orbit shift and, unless the value is vertical, zero-point energy. A member may never have been made. Each ion has the lowest form that any start reached. Other isomers weren't searched for, and may lie lower. The check that follows covers only the members that are marked as within it. On 16 measured thresholds of dissociative ionisation (of halomethanes, three hydrides and three carbonyls), ωB97M-V is off by a mean of 0.25 eV (2.1%), which passes the limit of 3% that was set beforehand, as do its trends."], "members": [{"member": "e⁻ + SiH2(NH2)2 → SiH(NH2)2⁺ + H + 2 e⁻", "ωB97M-V": 9.72, "PBE0-D3(BJ)": 9.68, "r²SCAN-D4": 9.72, "B2GP-PLYP-D3(BJ)": 9.68, "CCSD(T)": 9.82}, {"member": "e⁻ + GeH2(NH2)2 → GeH(NH2)2⁺ + H + 2 e⁻", "ωB97M-V": 9.66, "PBE0-D3(BJ)": 9.59, "r²SCAN-D4": 9.65, "B2GP-PLYP-D3(BJ)": 9.6, "CCSD(T)": 9.74}, {"member": "e⁻ + SnH2(NH2)2 → SnH(NH2)2⁺ + H + 2 e⁻", "ωB97M-V": 9.66, "PBE0-D3(BJ)": 9.54, "r²SCAN-D4": 9.62, "B2GP-PLYP-D3(BJ)": 9.56, "CCSD(T)": 9.71}], "agreement": {"margin": 0.05, "all methods": {"on_each_member's_sign": {"agree": 3, "disagree": 0}, "on_each_pair's_order": {"agree": 2, "disagree": 0, "too_close_to_tell": 1}}, "PBE0-D3(BJ) against ωB97M-V": {"on_each_member's_sign": {"agree": 3, "disagree": 0}, "on_each_pair's_order": {"agree": 2, "disagree": 0, "too_close_to_tell": 1}, "mean_difference": -0.0767, "mean_absolute_difference_as_percent_of_the_mean_size": 0.8, "mean_absolute_difference_in_changes_between_members_as_percent_of_their_mean_size": null}, "r²SCAN-D4 against ωB97M-V": {"on_each_member's_sign": {"agree": 3, "disagree": 0}, "on_each_pair's_order": {"agree": 2, "disagree": 0, "too_close_to_tell": 1}, "mean_difference": -0.0167, "mean_absolute_difference_as_percent_of_the_mean_size": 0.2, "mean_absolute_difference_in_changes_between_members_as_percent_of_their_mean_size": null}, "B2GP-PLYP-D3(BJ) against ωB97M-V": {"on_each_member's_sign": {"agree": 3, "disagree": 0}, "on_each_pair's_order": {"agree": 2, "disagree": 0, "too_close_to_tell": 1}, "mean_difference": -0.0667, "mean_absolute_difference_as_percent_of_the_mean_size": 0.7, "mean_absolute_difference_in_changes_between_members_as_percent_of_their_mean_size": null}, "CCSD(T) against ωB97M-V": {"on_each_member's_sign": {"agree": 3, "disagree": 0}, "on_each_pair's_order": {"agree": 2, "disagree": 0, "too_close_to_tell": 1}, "mean_difference": 0.0767, "mean_absolute_difference_as_percent_of_the_mean_size": 0.8, "mean_absolute_difference_in_changes_between_members_as_percent_of_their_mean_size": null}}}, {"quantity": "the threshold at 0 K of dissociative attachment, with the electron on what remains, in eV", "methods_and_checks": ["A threshold is the least energy that an electron has to bring for the parts at rest, with no barrier or resonance calculated, and a negative one means that the step gives out energy. Single points in PySCF, in a triple-zeta basis with diffuse functions (quadruple zeta for CCSD(T)), on ωB97X-D3(BJ) structures, with a shared spin–orbit shift and, unless the value is vertical, zero-point energy. A member may never have been made. Each ion has the lowest form that any start reached. Other isomers weren't searched for, and may lie lower. Thresholds of attachment aren't checked against measurements."], "members": [{"member": "e⁻ + SiH2(NH2)2 → SiH(NH2)2⁻ + H", "ωB97M-V": 3.12, "PBE0-D3(BJ)": 3.07, "r²SCAN-D4": 3.14, "B2GP-PLYP-D3(BJ)": 3.18, "CCSD(T)": 3.14}, {"member": "e⁻ + GeH2(NH2)2 → GeH(NH2)2⁻ + H", "ωB97M-V": 1.97, "PBE0-D3(BJ)": 1.98, "r²SCAN-D4": 1.97, "B2GP-PLYP-D3(BJ)": 2.02, "CCSD(T)": 2.04}, {"member": "e⁻ + SnH2(NH2)2 → SnH(NH2)2⁻ + H", "ωB97M-V": 1.18, "PBE0-D3(BJ)": 1.14, "r²SCAN-D4": 1.11, "B2GP-PLYP-D3(BJ)": 1.11, "CCSD(T)": 1.16}], "agreement": {"margin": 0.05, "all methods": {"on_each_member's_sign": {"agree": 3, "disagree": 0}, "on_each_pair's_order": {"agree": 3, "disagree": 0}}, "PBE0-D3(BJ) against ωB97M-V": {"on_each_member's_sign": {"agree": 3, "disagree": 0}, "on_each_pair's_order": {"agree": 3, "disagree": 0}, "mean_difference": -0.0267, "mean_absolute_difference_as_percent_of_the_mean_size": 1.6, "mean_absolute_difference_in_changes_between_members_as_percent_of_their_mean_size": 3.1}, "r²SCAN-D4 against ωB97M-V": {"on_each_member's_sign": {"agree": 3, "disagree": 0}, "on_each_pair's_order": {"agree": 3, "disagree": 0}, "mean_difference": -0.0167, "mean_absolute_difference_as_percent_of_the_mean_size": 1.4, "mean_absolute_difference_in_changes_between_members_as_percent_of_their_mean_size": 4.6}, "B2GP-PLYP-D3(BJ) against ωB97M-V": {"on_each_member's_sign": {"agree": 3, "disagree": 0}, "on_each_pair's_order": {"agree": 3, "disagree": 0}, "mean_difference": 0.0133, "mean_absolute_difference_as_percent_of_the_mean_size": 2.9, "mean_absolute_difference_in_changes_between_members_as_percent_of_their_mean_size": 6.7}, "CCSD(T) against ωB97M-V": {"on_each_member's_sign": {"agree": 3, "disagree": 0}, "on_each_pair's_order": {"agree": 3, "disagree": 0}, "mean_difference": 0.0233, "mean_absolute_difference_as_percent_of_the_mean_size": 1.8, "mean_absolute_difference_in_changes_between_members_as_percent_of_their_mean_size": 4.6}}}]}